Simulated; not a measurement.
{"material": "amorphous Si₅₄B₂₃Ca₁₈Al₅ oxide", "nominal_atomic_percent": {"Al": 1.87, "B": 8.58, "Ca": 6.72, "O": 62.69, "Si": 20.15}, "how_its_cells_were_made": "The learned potential PET-MAD-S 1.6 cooled 6 melts of about 99 atoms (starting temperature 3900 to 4400 K) at 110 to 120 K/ps, with its pressure corrected to DFT's, to 45% of their starting temperature, and then to 300 K in a few ps. VASP, in r²SCAN+rVV10 without spin, then relaxed each glass's atoms and volume at 0 K. Springs kept the hot anions from pairing. So fast a quench leaves more disorder than a real glass has, and the composition may really crystallise or unmix.", "cell": "Number 1 of 6. One cell's values scatter about the glass's.", "atoms_in_the_cell": {"Al": 2, "B": 8, "Ca": 7, "O": 62, "Si": 20}, "structure": {"method": "A learned potential's quench, last relaxed in r²SCAN+rVV10 by our DFT code.", "cubic_cell_side_angstrom": 10.973, "positions_angstrom": {"Al": [[3.01, 6.09, 10.07], [9.4, 4.63, 2.9]], "B": [[6.03, 8.87, 6.63], [7.2, 6.08, 3.99], [8.42, 2.75, 10.37], [4.99, 3.9, 0.08], [1.66, 2.43, 9.79], [0.87, 6.08, 7.93], [0.21, 7.28, 2.23], [8.29, 9.93, 7.61]], "Ca": [[8.59, 2.17, 5.19], [7.27, 4.29, 8.23], [3.19, 4.7, 6.44], [8.89, 7.26, 7.47], [10.83, 8.97, 9.57], [3.46, 9.19, 9.24], [10.78, 4.74, 10.04]], "O": [[1.07, 2.72, 0.01], [5.03, 8.91, 1.63], [9.88, 8.59, 5.06], [1.55, 9.31, 8.11], [6.12, 8.89, 10.24], [7.47, 2.35, 7.11], [0.85, 10.14, 5.75], [0.59, 5.54, 6.63], [1.23, 6.43, 2.61], [8.69, 8.17, 9.75], [5.41, 1.17, 8.28], [0.35, 8.14, 1.19], [8.89, 2.93, 2.85], [5.08, 5.99, 2.16], [9.14, 2.05, 0.35], [8.75, 3.98, 9.97], [5.63, 7.52, 6.76], [6.26, 4.32, 0.58], [6.81, 6.63, 8.92], [8.11, 9.03, 2.99], [6.1, 9.31, 5.26], [3.47, 5.21, 4.34], [3.09, 0.2, 7.15], [4.13, 4.75, 10.52], [8.07, 6.93, 4.58], [4.19, 7.05, 9.0], [7.46, 8.98, 7.13], [7.92, 0.03, 8.33], [4.54, 10.88, 10.87], [6.96, 10.59, 1.13], [9.93, 4.69, 4.55], [1.64, 5.42, 0.18], [0.64, 0.87, 7.58], [10.86, 6.73, 8.61], [7.14, 6.84, 0.57], [5.14, 9.72, 7.45], [2.78, 1.64, 9.73], [2.78, 7.69, 10.95], [9.96, 7.15, 2.86], [9.11, 0.36, 2.35], [2.49, 9.13, 2.25], [7.63, 5.45, 2.73], [0.2, 1.73, 2.17], [5.24, 0.79, 5.69], [6.0, 5.84, 4.48], [4.84, 2.54, 0.18], [2.06, 5.73, 8.49], [1.58, 9.94, 10.77], [1.9, 3.76, 2.26], [6.81, 0.32, 3.66], [8.93, 5.12, 6.94], [9.32, 0.21, 5.3], [10.52, 3.08, 6.53], [2.2, 2.78, 6.36], [4.15, 7.72, 3.81], [9.67, 9.64, 7.41], [4.31, 10.37, 3.66], [10.53, 4.78, 1.57], [1.02, 3.05, 8.75], [7.34, 2.12, 9.74], [2.82, 1.38, 1.4], [5.23, 5.04, 7.55]], "Si": [[1.58, 10.58, 7.15], [9.58, 1.82, 1.88], [1.54, 2.35, 1.54], [1.87, 8.75, 0.8], [10.21, 10.01, 5.82], [7.05, 1.39, 8.31], [1.19, 5.1, 1.68], [6.47, 5.66, 1.43], [0.93, 2.43, 7.19], [5.68, 9.85, 0.5], [5.61, 10.65, 4.57], [3.97, 9.0, 2.86], [4.55, 6.14, 3.73], [5.36, 6.56, 8.02], [4.69, 0.28, 7.13], [9.02, 8.02, 3.84], [7.24, 7.67, 10.14], [10.24, 4.67, 6.14], [3.76, 1.36, 0.06], [7.74, 10.55, 2.55]]}}, "density": {"method": "The volume that VASP's r²SCAN+rVV10 gave after the learned potential's quench.", "known_error": "It was 4% from the measured density (root mean square) in 45 oxide glasses and dense films.", "g_per_cm3": 2.48}, "thermal_conductivity": {"method": "Calculated by the harmonic theory of Allen and Feldman, in r²SCAN+rVV10 without spin, by our plane-wave PAW DFT code. That relaxed the cell's atoms again at its volume, to 0.003 eV/Å, and found its force constants by perturbation theory, at 500 eV and Γ. They were interpolated to 4×4×4 wavevectors, with the long-ranged forces of the Born charges. A mode's diffusivity sums its couplings to the others by the heat flux, and we gave that sum's delta function a Gaussian's standard deviation of 1.5 meV, which is four spacings of the lower half of the modes. The modes have Bose–Einstein statistics, and the structure is frozen at every temperature. Anharmonicity, the long free paths of sound waves, any electrons' heat and a film's interfaces are left out.", "known_error": "It usually reads low, and it failed its check on films. For about 55 bulk oxide glasses at room temperature, it gave a median 0.8 of the measured value, and 0.65 to 1.1 for eight in ten. About a quarter of those were measured as diffusivities, which we multiplied by our own heat capacities. For 19 oxide and nitride films the median was 0.8 too, but that range was 0.5 to 1.6, and it predicted the changes between one laboratory's films no better than assuming none. In–Zn and In–Ga–Zn oxides read 0.45 to 0.75, and no oxide of Hf or Zr could be checked. Other temperatures are nearly unchecked, and the cold values can be much lower still, as Si₃N₄'s was at 100 K.", "at_300_k_w_per_m_k": 0.773, "along_x_y_and_z_at_300_k_w_per_m_k": [0.862, 0.753, 0.705], "by_temperature_w_per_m_k": {"100 K": 0.395, "150 K": 0.543, "200 K": 0.645, "250 K": 0.719, "300 K": 0.773, "400 K": 0.847, "500 K": 0.893, "600 K": 0.923}}, "dielectric_response": {"method": "Perturbation theory in r²SCAN+rVV10 by our DFT code, on a shifted 2×2×2 mesh, with the ions' part from the harmonic modes at Γ. One soft mode can dominate that part in a cell.", "known_error": "These weren't themselves checked against measurements. In 356 oxide cells both constants were a median 2% above those of a method in VASP, whose static constant erred by about 25% against measured oxides. That one was 1.6 to 1.8 times too high for five of nine films with much La or Zr, and only 0.4 to 0.6 of the four highest measured constants, those of Nb₂O₅, SrTa₂O₆, LaLuO₃ and a bismuth borate.", "electronic_dielectric_constant": 2.4, "static_dielectric_constant": 5.51, "mean_born_charges_e": {"Al": 2.94, "B": 2.2, "Ca": 2.31, "O": -1.65, "Si": 3.14}}, "run_times": ["r²SCAN+rVV10 relaxation, perturbation theory with a field and Allen–Feldman sums in our DFT code (99 atoms): 344 s on 16 vCPUs (AMD EPYC)."]}